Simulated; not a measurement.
{"formula": "AgMg2AlTe4", "space_group": "I-42m", "property": "point defect", "of": {"defect": "Ag vacancy"}, "method": {"name": "r²SCAN+rVV10 supercell at one k-point, searched from several starting structures in PBEsol, corrected for its size, and set against HSE06's band edges", "program": "VASP 6.6.1, with our DFT code for the band edges and the permittivity, and pydefect 0.10.1 for the correction", "known_error": "This sort of defect wasn't checked systematically, but donors' levels deeper than 0.1 eV were 0.4 eV from measured ones on average, and anion vacancies' 0.6 eV, and localised holes were up to 0.8 eV too deep; formation energies were 0.5 eV off for Schottky and Frenkel pairs, nearly all in halides, and a like calculation of neutral oxygen vacancies was 0.8 eV off."}, "notes": ["Charges from +1 to −1 were calculated, in a supercell of 48 atoms whose images lie 11.9 Å apart. There, at one mean-value k-point, away from Γ, VASP relaxed eight defect structures with PBEsol, and then, with r²SCAN+rVV10, the best at each charge that the defect held. A relaxation stops, often at its first step in the second functional, once it is predicted to gain under 4 meV more in the first or 8 meV in the second, and that gain is counted. One that runs out of steps may have up to 50 meV left. The size correction (after Kumagai and Oba) uses a static permittivity of 8.0 to 8.1 by axis.", "The remaining notes are on the crystal's structure and ground state.", "r²SCAN+rVV10 puts Cu's and Ag's filled d levels too high, so such a compound's gap is typically 0.6 to 1.1 eV too narrow, and can close.", "With spin–orbit coupling a gap in r²SCAN+rVV10 is usually too narrow, so it needn't be nearer the real one than the gap without."], "caution": "Some of these results are doubtful; see the notes after them.", "values": {"host_band_gap_eV": 2.68, "stable_charges": [0, -1], "further_charges_may_be_stable": true, "transition_levels": [{"charges": "0/-1", "above_valence_band_eV": 0.4, "below_conduction_band_eV": 2.28}], "formation_energy_with_fermi_level_at_valence_band_top_eV": {"0": 1.02, "-1": 1.42}, "formation_energy_with_fermi_level_in_mid_gap_eV": 0.08, "growth_for_these_energies": {"favours_the_defect": "most", "chemical_potentials_from_elements_at_0_K_eV": {"Ag": -0.17}, "in_equilibrium_with": ["the phases into which the crystal would decompose, in its place", "solid MgTe from the Materials Project", "solid AgAlTe₂ from the Materials Project", "solid MgTe₂ from the Materials Project", "solid MgAl₂Te₄ (structure by analogy)"]}, "opposite_growth": {"chemical_potentials_from_elements_at_0_K_eV": {"Ag": 0.0}, "in_equilibrium_with": ["the phases into which the crystal would decompose, in its place", "elemental Ag"], "adds_to_formation_energy_eV": 0.17}, "unpaired_electrons": {"0": 1, "-1": 0}, "capture_of_a_carrier": {"charge_before": 0, "captures": "electron", "zero_phonon_line_eV": 2.28, "relaxation_energy_eV": 0.39, "mean_phonon_energy_meV": 23, "huang_rhys_factor": 17.4, "classical_barrier_to_nonradiative_capture_eV": 2.25, "emission_peak_if_radiative_eV": 1.88, "emission_width_at_300_K_eV": 0.35}}, "structure": {"cell": {"a": 6.402, "c": 12.414}, "sites": [["Ag", "2a", 0, 0, 0], ["Mg", "4d", 0, 0.5, 0.25], ["Al", "2b", 0, 0, 0.5], ["Te", "8i", 0.2378, 0.2378, 0.3794]], "relaxed_in": "r²SCAN+rVV10", "starting_structure": "a calculated one from the Alexandria database"}, "ground_state": {"method": "r²SCAN+rVV10", "program": "our DFT code", "energy_above_hull_meV_per_atom": 6, "magnetic_order": "none"}, "notes_on_the_results": {"notes": ["Aligned by the mean electrostatic potential, HSE06's valence-band top lies 0.31 eV below r²SCAN+rVV10's, and its conduction-band bottom 0.07 eV above r²SCAN+rVV10's, whose gap is 2.30 eV with the supercell's settings. These values leave out spin–orbit coupling, which narrows the ground state's gap by 0.19 eV. Unless it is said below, a deep level stays put while those edges move, so its depth changes by that edge's shift.", "At the level (0/−1) the hole is localised on a single Te (one with 1 Al and 2 Mg neighbours), though it is at the point of spreading. Its energy is taken from the orbital that it empties, in the distorted cell with that orbital filled, since r²SCAN would spread it out, and moves with the valence-band top from r²SCAN to HSE06. It isn't known whether the defect can turn positive, since no starting structure put a second hole into the first one's distortion.", "At a charge of −1, its 4 nearest Te (at first 2.81 Å away) move about 0.15 Å inwards. At a charge of 0 the defect has the localised hole. 56% of its orbital is on one Te, with 15% on another Te and 7% on one Ag, up to 6.7 Å away. The first Te's bond to Al, of 2.59 Å, lengthens by 0.06 Å, and its 2 bonds to Mg, of 2.76 Å, lengthen by 0.09 Å. The Te moves 0.42 Å relative to those neighbours.", "These energies put the crystal 6 meV per atom above its competing phases of other formulas, which is within the functional's error, so it is taken as level with them, which narrows the chemical potentials' range or fixes them.", "At a charge of 0 the defect can capture an electron from the conduction-band bottom, which frees 2.28 eV. The atoms then move, by 5.8 amu^½ Å in mass-weighted distance, and give 0.39 eV to phonons, so the emission peaks at 1.88 eV. Of that relaxation, 0.07 eV is the correction for the cell's size, mostly for the ions' polarisation beyond it. The motion and its forces are only those within the cell. By the forces that set off that motion, the phonons' mean energy is 23 meV, and so the Huang–Rhys factor is 17. That makes the band 0.22 eV wide at half its height in the cold, and 0.35 eV at 300 K. The two states' parabolas cross 2.2 eV up, which is the classical barrier to capture without light. Any error in HSE06's gap passes into these energies. Stiff modes rule the phonons' mean energy, so the Huang–Rhys factor is a lower bound. In our tests in GaN, this method's emission peaks were 0.15 to 0.9 eV too low.", "With the Fermi level less than 1.25 eV below the conduction-band bottom its energy is below zero, so it would form until it had pushed the Fermi level back.", "HSE06 often makes so wide a gap too narrow, by a few tenths of an eV or, in the widest, by over 2 eV, so levels may lie further from one edge or both than is given, and one just inside the true gap may be missed. The edges' error also passes into the formation energies of charged states, and of those with a shallow or localised carrier."]}, "run_times": {"this_property": ["Our DFT code, r²SCAN single point, 2 runs (8 atoms): 10 s (36 k-points) and 26 s (147 k-points) on 4 vCPUs.", "Our DFT code, r²SCAN single point with band energies, 3 runs (8 atoms): from 5 s (75 k-points, bands at 4 k-points) to 17 s (36 k-points, bands at 39 k-points) on 4 vCPUs (Intel Xeon 6975P-C), summing to 30 s.", "Our DFT code, HSE06 single point with band energies (8 atoms, 75 k-points, bands at 3 k-points): 78 s on 16 vCPUs (AMD EPYC).", "Our DFT code, r²SCAN DFPT Γ-point phonons, permittivity and Born charges with their ground state (8 atoms, 75 k-points, 7×7×7 k-mesh for the density and further k-points of its own for the field's response): 43 s on 16 vCPUs (AMD EPYC).", "pydefect, finite-size charge corrections, 13 runs: 2 to 3 s each on 4 vCPUs, summing to 30 s.", "Its runs, timed or not, include those on the perfect crystal, and any on an element, but not those behind its hull of competing phases."]}}